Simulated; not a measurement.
{"material": "perovskite BaTiO₃ with 2 Ta for Ti and 1 Ba vacancy in 8 formula units, in the lowest arrangement found, stress-free", "wanted": "its permittivity, soft modes and gap, as a capacitor's dielectric", "series": ["perovskite ATiO₃ with 2 Ta for Ti and 1 A vacancy in 8 formula units, in the lowest arrangement found, stress-free: A changes", "perovskite BaTiO₃ with 2 M for Ti and 1 Ba vacancy in 8 formula units, in the lowest arrangement found, stress-free: M changes", "perovskite BaMO₃ with 2 Ta for M and 1 Ba vacancy in 8 formula units, in the lowest arrangement found, stress-free: M changes"], "method": "Plane-wave PAW DFT in VASP 6.6.1 (a patched build, r10), at 0 K and without spin, in a neutral periodic cell, Ba₇Ti₆Ta₂O₂₄. It has a cutoff of 600 eV, mostly the GW potentials, a correction for Pulay stress, and 8 k-points, moved a quarter of a step off Γ. The learned potential PET-MAD relaxed all 3 distinct arrangements of the added and missing atoms. It then searched for distortions from 40 shaken starts, and PBEsol relaxed its lowest 3 minima and went on from the lowest. Each functional relaxed the atoms and the lattice itself, and went on downhill wherever a vibration at Γ was unstable, alone or with a strain, whose stiffness was taken from the learned potential. So only distortions with this cell's period were tried. Force constants are by central differences: along all 114 directions in PBEsol, and along the soft and polar ones (13 in r²SCAN+rVV10 and 16 in the LDA) in the others, with PBEsol's between the rest. Optical permittivities and Born charges are by perturbation theory, which VASP doesn't have for meta-GGAs. So each permittivity that is labelled r²SCAN+rVV10 has that functional's structure and forces, but PBEsol's optical part and Born charges on that structure. For fields of 1 MV/cm, the atoms are relaxed at fixed strain under the field's forces on their zero-field Born charges, with the symmetry that the field leaves. Gaps are on a finer mesh through Γ. A hybrid's is for the r²SCAN+rVV10 structure, as PBEsol's gap there plus the hybrid's change from it on a coarse mesh. The dielectric-dependent hybrid is PBE0 with its share of exact exchange set to 1 over PBEsol's mean optical permittivity there.", "definitions": "Permittivities are relative and at fixed strain, for one domain with classical ions at 0 K, and have no part from moving walls, hopping defects or carriers. a, b and c are the conventional axes of the ideal perovskite structure, as this cell deforms them. Where it shears them, values along a, b and c are along the three perpendicular directions that lie nearest to them. A mean is a third of the trace. A numerical range is for every force constant being 0.1 eV/Å² stiffer or softer, and a permittivity is given as over a value where a direction that carries a dipole is too flat to resolve. The permittivity between two fields is the change in electric displacement over the change in field, each applied to the relaxed cell. An axis's soft mode is the lowest transverse vibration that gives at least a tenth of the ions' permittivity along it, or else the one that gives most. Where several give about a tenth, a slight change in the forces can change which that is. A negative frequency is an imaginary one. A polar distortion is one that allows a polarisation which the ions on their ideal sites wouldn't, and may be only a dopant's off-centring. Shifts are from the nearest ideal sites, less the anions' mean shift. Their polarisation has no part from the electrons, and includes that of the atoms that move around a dopant or vacancy, which isn't ferroelectricity. Space groups hold within 0.012 Å, and coordinations are Hoppe's effective ones. A cell's framework is the bonds of the cations on Ti's sites, up to 1.3 times each one's mean length. The cell counts as its phase while it keeps most of the ideal framework's bonds, gains few others, and keeps roughly its shape, so it may be tilted, distorted, or rebuilt around a dopant.", "known_errors": ["Against measurements, where the first method is judged by marks that were set beforehand. In these checks alone, a cell with any polar distortion counts as having a 1/ε of 0, since none of the measured crystals is ferroelectric.", "1/ε of titanates and KTaO₃ at room temperature, in r²SCAN+rVV10, PBEsol and the LDA: 5 values are off by a mean 46%, 61% and 32%, or with signs −43%, −61% and −12% (mark 20%). That misses. Scored again afterwards, with each polar cell's own permittivity: 5 values are off by a mean 36%, 42% and 32%, or with signs −33%, −41% and −12%.", "1/ε of rutile, titanates and BaZrO₃ under 50 K, in r²SCAN+rVV10, PBEsol and the LDA: 6 values are off by a mean 32%, 49% and 31%, or with signs −27%, −49% and −2.7% (mark 20%). That misses.", "1/ε between undoped oxides or their axes, in r²SCAN+rVV10, PBEsol and the LDA: 20 changes are off by 23%, 24% and 26% of their mean size (mark 50%); the sign is right in 20, 20 and 20 of 20 (mark 80%). That passes. Scored again afterwards, with each polar cell's own permittivity: 20 changes are off by 24%, 26% and 26% of their mean size; the sign is right in 20, 19 and 20 of 20.", "1/ε with doping or alloying, in rutile, perovskites and MgO, where Al in rutile has only a sign, in r²SCAN+rVV10, PBEsol and the LDA: 7 changes are off by 132%, 122% and 136% of their mean size (mark 50%); the sign is right in 8, 5 and 7 of 10 (mark 80%). That misses. Scored again afterwards, with each polar cell's own permittivity: 7 changes are off by 62%, 72% and 63% of their mean size; the sign is right in 8, 6 and 7 of 10.", "Whether a crystal, alloy or strained film is ferroelectric when cold, in r²SCAN+rVV10, PBEsol and the LDA: it's right in 17, 15 and 17 of 19 (mark 80%). That passes.", "SrTiO₃'s permittivity between ±1 MV/cm at room temperature, from a fit that is probably extrapolated, and which of two directions in rutile a field lowers more, in r²SCAN+rVV10, PBEsol and the LDA: 1 value is off by 39%, 54% and 17%, or with signs 39%, 54% and 17% (mark 30%); the sign is right in 1, 1 and 1 of 1 (mark 100%). That misses.", "Undoped oxides' soft modes at room temperature, in r²SCAN+rVV10, PBEsol and the LDA: 11 values are off by a mean 17%, 27% and 15%, or with signs −14%, −27% and −9% (mark 15%). That misses.", "Undoped oxides' lattice constants at room temperature, in r²SCAN+rVV10, PBEsol and the LDA: 12 values are off by a mean 0.2%, 0.3% and 1.2%, or with signs −0.2%, −0.3% and −1.2% (mark 0.5%). That passes.", "Undoped oxides' optical permittivity, which for the first method is PBEsol's on its structure, in r²SCAN+rVV10, PBEsol and the LDA: 7 values are off by a mean 15%, 16% and 15%, or with signs 15%, 16% and 15% (mark 10%). That misses.", "Undoped oxides' gaps, mostly optical ones, in HSE06, the dielectric-dependent hybrid, r²SCAN+rVV10, PBEsol and the LDA: 18 values are off by a mean 8%, 6%, 29%, 42% and 40%, or with signs −2.6%, 3.0%, −29%, −42% and −40% (mark 10%); 11 changes are off by 38%, 20%, 38%, 48% and 43% of their mean size (mark 50%); the sign is right in 10, 11, 10, 9 and 10 of 11 (mark 80%). That passes.", "A ferroelectric cell's permittivity is that of one frozen domain. So a dopant or strain that makes it more polar can lower it here, and yet raise it at room temperature, by bringing the Curie point nearer. No such permittivity has a check against measurements.", "A finer k-mesh moved a soft mode's force constant by up to 0.1 eV/Å² in rutile, anatase and SrTiO₃, which is about 3% of a permittivity of 100, and 30% of one of 1,000. Equivalent axes can differ by as much. Four cases were repeated whole on finer meshes, which moved their gaps by under 1%.", "In the first 63 repeats in Quantum ESPRESSO, with other potentials, PBEsol's 1/ε differed by a median 3%. Soft crystals differed more: KTaO₃'s permittivity was about 330 here and 2,500 there, and BaO's 109 and 75.", "A doped cell is one arrangement, and not an average over them. So the arrangement, and the cell's shape, can decide the sign of a change, and of a trend with the share.", "The learned potential slightly favours polar forms. Of the first 135 cells that were searched again from another seed, two ended lower, by 1 and 4 meV per formula unit. "], "doubts": ["Some of these results are doubtful; see the notes after them."], "static_permittivity_along_a_b_c": {"r²SCAN+rVV10": [110, 55.6, 110], "PBEsol": [107, 59.3, 107], "LDA": [95.3, 56.5, 95.3]}, "mean_static_permittivity": {"r²SCAN+rVV10": 92.2, "PBEsol": 91.1, "LDA": 82.3}, "principal_static_permittivities": {"r²SCAN+rVV10": [54.0, 108, 114], "PBEsol": [57.1, 107, 109], "LDA": [53.7, 95.4, 97.9]}, "optical_permittivity_along_a_b_c": {"PBEsol on the r²SCAN+rVV10 structure": [5.87, 5.69, 5.87], "PBEsol": [5.9, 5.74, 5.9], "LDA": [6.06, 5.89, 6.06]}, "along c (the most polarisable axis in PBEsol)": {"static_permittivity's_numerical_range": {"r²SCAN+rVV10": [105, 117], "PBEsol": [102, 113], "LDA": [92.1, 98.7]}, "permittivity_between_fields_of_±1_MV_per_cm": {"r²SCAN+rVV10": 98.4, "PBEsol": 101, "LDA": 194}, "polarisation_gained_in_each_field_uC_per_cm2": {"r²SCAN+rVV10": [6.37, 10.88], "PBEsol": [6.6, 11.04], "LDA": [6.66, 27.55]}, "energy_stored_in_each_field_J_per_cm3": {"r²SCAN+rVV10": [2.78, 5.28], "PBEsol": [2.93, 5.55], "LDA": [3.07, 5.88]}}, "soft_mode_along_a_b_c_per_cm": {"r²SCAN+rVV10": [70, 123, 70], "PBEsol": [88, 119, 88], "LDA": [166, 126, 166]}, "its_share_of_the_ions'_permittivity": {"r²SCAN+rVV10": [0.13, 0.28, 0.13], "PBEsol": [0.12, 0.21, 0.12], "LDA": [0.26, 0.13, 0.26]}, "the_cell's_lowest_and_highest_optical_vibration_per_cm": {"PBEsol": [76, 826]}, "gap_eV": {"r²SCAN+rVV10": 2.33, "PBEsol": 1.94, "LDA": 1.87, "HSE06": 3.41, "dielectric-dependent hybrid": 3.46}, "dielectric-dependent_hybrid's_share_of_exact_exchange": 0.172, "space_group": {"r²SCAN+rVV10": "Cm, with a polar distortion", "PBEsol": "Cm, with a polar distortion", "LDA": "Cm, with a polar distortion"}, "a_b_c_A": {"r²SCAN+rVV10": [3.995, 4.025, 3.995], "PBEsol": [3.985, 4.011, 3.985], "LDA": [3.95, 3.971, 3.95]}, "angles_deg": {"r²SCAN+rVV10": [90.1, 89.8, 90.1], "PBEsol": [90.1, 89.8, 90.1], "LDA": [90.1, 89.8, 90.1]}, "volume_per_formula_unit_A3": {"r²SCAN+rVV10": 64.25, "PBEsol": 63.69, "LDA": 61.94}, "mean_polar_shift_of_Ti_along_a_b_c_A": {"r²SCAN+rVV10": [0.078, -0.13, 0.078], "PBEsol": [0.075, -0.124, 0.075], "LDA": [0.057, -0.105, 0.057]}, "polarisation_of_the_ions'_shifts_by_formal_charges_uC_per_cm2": {"r²SCAN+rVV10": 17.3, "PBEsol": 16.9, "LDA": 13.7}, "mean_angle_at_the_anions_that_join_octahedra_deg": {"r²SCAN+rVV10": 173.4, "PBEsol": 173.5, "LDA": 174.3}, "what_explains_them_in_r²SCAN+rVV10": {"by_element": {"Ba": {"mean_bond_A": 2.823, "shortest_bond_A": 2.72, "coordination": 11.9, "largest_shift_A": 0.12, "mean_PBEsol_born_charge_along_a_b_c_e": [2.75, 2.8, 2.75]}, "Ta": {"mean_bond_A": 1.995, "shortest_bond_A": 1.934, "coordination": 5.9, "largest_shift_A": 0.08, "mean_PBEsol_born_charge_along_a_b_c_e": [8.11, 7.82, 8.11]}, "Ti": {"mean_bond_A": 1.947, "shortest_bond_A": 1.817, "coordination": 5.1, "largest_shift_A": 0.27, "mean_PBEsol_born_charge_along_a_b_c_e": [6.44, 6.07, 6.44]}, "O": {"largest_shift_A": 0.08, "mean_PBEsol_born_charge_along_a_b_c_e": [-3.09, -2.98, -3.09]}}, "framework's_bonds": {"ideal": 48, "lost": 0, "new": 0}, "valence_edge": {"over_the_mean_potential_at_the_oxygen_cores_eV": 122.22, "elements'_shares": {"O": 0.99}}, "conduction_edge": {"over_the_mean_potential_at_the_oxygen_cores_eV": 124.56, "elements'_shares": {"Ti": 0.67, "Ta": 0.28}}}, "changes": {"from": "perovskite BaTiO₃, stress-free", "1000 over the mean static permittivity": {"r²SCAN+rVV10": -9.7, "PBEsol": -6.9, "LDA": 0.9, "methods_agree_on_the_sign": "no"}, "the permittivity between fields of ±1 MV/cm along the most polarisable axis": {"r²SCAN+rVV10": 45.0, "PBEsol": 34.6, "LDA": -65.0, "methods_agree_on_the_sign": "no"}, "the gap, in eV": {"r²SCAN+rVV10": -0.42, "PBEsol": -0.38, "LDA": -0.26, "HSE06": -0.46, "dielectric-dependent hybrid": -0.42, "methods_agree_on_the_sign": "yes"}}, "r²SCAN+rVV10_structure": {"cell_A": [[7.99, -0.008, 0.014], [-0.008, 8.05, -0.008], [0.014, -0.008, 7.99]], "fractional_positions": {"Ba": "0.0011 0.9924 0.0016; 0.0008 0.9907 0.5008; 0.0022 0.5030 0.0022; 0.0023 0.5041 0.5023; 0.5019 0.9899 0.0019; 0.5016 0.9924 0.5011; 0.5022 0.5030 0.5022", "Ta": "0.2578 0.2526 0.2458; 0.7458 0.2526 0.7578", "Ti": "0.2532 0.2407 0.7532; 0.2646 0.7420 0.2538; 0.2649 0.7303 0.7649; 0.7522 0.2417 0.2522; 0.7549 0.7298 0.2549; 0.7538 0.7420 0.7646", "O": "0.2449 0.2489 0.9984; 0.9994 0.2534 0.2496; 0.2490 0.0053 0.2475; 0.2491 0.2537 0.4982; 0.9982 0.2537 0.7491; 0.2486 0.0130 0.7486; 0.2439 0.7562 0.9954; 0.9917 0.7516 0.2455; 0.2454 0.5017 0.2517; 0.2480 0.7515 0.4903; 0.9903 0.7515 0.7480; 0.2452 0.5059 0.7452; 0.7537 0.2495 0.9997; 0.4997 0.2495 0.2537; 0.7484 0.0141 0.2484; 0.7496 0.2534 0.4994; 0.4984 0.2489 0.7449; 0.7475 0.0053 0.7490; 0.7501 0.7561 0.9938; 0.4938 0.7561 0.2501; 0.7531 0.5041 0.2531; 0.7455 0.7516 0.4917; 0.4954 0.7562 0.7439; 0.7517 0.5017 0.7454"}}, "notes_on_the_results": {"doubts": ["In the LDA a field of 1 MV/cm seems to switch the cell to another polarisation or form, which may even lie slightly lower, so the permittivity between the fields includes that jump, and may not be reversible.", "In r²SCAN+rVV10, PBEsol and the LDA the cell is polar, so its permittivity may be a frozen ferroelectric's, and far from that at room temperature."]}, "run_times": ["a search with the learned potential PET-MAD (39 atoms): 179 s on 16 vCPUs (Intel Xeon).", "PBEsol relaxation in VASP, 4 runs (39 atoms): 427 to 900 s each on 32 vCPUs (AMD EPYC).", "PBEsol forces on displaced atoms in VASP, 7 runs (39 atoms): 1,747 to 2,648 s each on 32 vCPUs (AMD EPYC).", "r²SCAN+rVV10 relaxation in VASP (39 atoms): 1,503 s on 32 vCPUs (AMD EPYC).", "PBEsol permittivity and Born charges by perturbation theory in VASP, 2 runs (39 atoms): 1,325 to 1,573 s each on 32 vCPUs (AMD EPYC).", "r²SCAN+rVV10 forces on displaced atoms in VASP, 5 runs (39 atoms): 861 to 1,825 s each on 32 vCPUs (AMD EPYC).", "r²SCAN+rVV10 relaxation under constant forces in VASP, 4 runs (39 atoms): 1,165 to 2,665 s each on 32 vCPUs (AMD EPYC).", "r²SCAN+rVV10 levels on a fine mesh in VASP (39 atoms): 1,245 s on 32 vCPUs (AMD EPYC).", "PBEsol relaxation under constant forces in VASP, 2 runs (39 atoms): 531 to 633 s each on 32 vCPUs (AMD EPYC).", "PBEsol levels on a fine mesh in VASP, 2 runs (39 atoms): 768 to 832 s each on 32 vCPUs (AMD EPYC, Intel Xeon).", "LDA relaxation in VASP (39 atoms): 735 s on 32 vCPUs (AMD EPYC).", "LDA forces on displaced atoms in VASP, 4 runs (39 atoms): 370 to 1,642 s each on 32 vCPUs (AMD EPYC).", "LDA permittivity and Born charges by perturbation theory in VASP (39 atoms): 1,878 s on 32 vCPUs (AMD EPYC).", "LDA relaxation under constant forces in VASP, 3 runs (39 atoms): 395 to 1,249 s each on 32 vCPUs (AMD EPYC, Intel Xeon).", "LDA levels on a fine mesh in VASP (39 atoms): 584 s on 32 vCPUs (AMD EPYC).", "HSE06 single point in VASP (39 atoms): 2,396 s on 32 vCPUs (AMD EPYC).", "dielectric-dependent hybrid single point in VASP (39 atoms): 1,858 s on 32 vCPUs (AMD EPYC)."]}